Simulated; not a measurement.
{"formula": "Mg2Mo3O8", "space_group": "P6_3mc", "property": "point defect", "of": {"defect": "interstitial Mo"}, "method": {"name": "DD-RSH-CAM supercell at one k-point, with the atoms held where r²SCAN left them after a search in PBEsol, and corrected for its size", "program": "VASP 6.6.1, with our DFT code for the band gap and the permittivities, and pydefect 0.10.1 for the correction", "known_error": "This sort of defect wasn't checked systematically, but donors' levels deeper than 0.1 eV were 0.4 eV from measured ones on average, and anion vacancies' 0.2 eV."}, "notes": ["Charges from +5 to −2 were calculated, in a supercell of 78 atoms whose images lie 9.9 Å apart. There, at one mean-value k-point, away from Γ, VASP relaxed 21 defect structures with PBEsol, and then, with r²SCAN, the best at each charge that the defect held. A relaxation stops, often at its first step in the second functional, once it is predicted to gain under 4 meV more in the first or 8 meV in the second, and that gain is counted. One that runs out of steps may have up to 50 meV left. The size correction (after Kumagai and Oba) uses a static permittivity of 6.8 to 13.8 by axis.", "Each charge's spin was chosen in PBEsol, at a k-point that splits degenerate levels, so a higher one may be the true one. Only its likeliest places were calculated, so a lower one may have been missed. Only the nearest neighbours are listed, so longer bonds may be left out.", "The remaining notes are on the crystal's structure and ground state.", "The gap in r²SCAN is typically 20 to 30% too narrow, by our tests."], "caution": "Some of these results are doubtful; see the notes after them.", "structure": {"cell": {"a": 5.754, "c": 9.923}, "sites": [["Mg", "2b", "1/3", "2/3", 0], ["Mg", "2b", "1/3", "2/3", 0.4355], ["Mo", "6c", 0.1455, 0.8545, 0.6968], ["O", "2a", 0, 0, 0.0543], ["O", "2b", "1/3", "2/3", 0.8024], ["O", "6c", 0.1674, 0.8326, 0.3138], ["O", "6c", 0.4875, 0.5125, 0.5806]], "relaxed_in": "r²SCAN", "starting_structure": "a measured one from the Crystallography Open Database"}, "values": {"host_band_gap_eV": 3.64, "stable_charges": null, "transition_levels": [{"charges": "+5/+3", "above_valence_band_eV": null, "below_conduction_band_eV": null}, {"charges": "+3/+2", "above_valence_band_eV": null, "below_conduction_band_eV": null}, {"charges": "+2/+1", "above_valence_band_eV": null, "below_conduction_band_eV": null}, {"charges": "+1/-1", "above_valence_band_eV": null, "below_conduction_band_eV": null}]}, "ground_state": {"method": "r²SCAN", "program": "our DFT code", "energy_above_hull_meV_per_atom": 0, "magnetic_order": "none"}, "notes_on_the_results": {"notes": ["VASP then ran DD-RSH-CAM on eight of the defect's structures and on the perfect cell, with the atoms held. Those are the states that were stable in r²SCAN or might become so, and the hybrid hasn't tested any other charge. The valence-band top is the perfect cell's highest level, moved by r²SCAN's step from its k-point to the true top, and the gap of 3.6 eV is DD-RSH-CAM's by our DFT code. DD-RSH-CAM's share of exact exchange falls from 100% at short range to 18% at long range, which is the inverse of the crystal's electronic permittivity, and is half way between at 0.3 Å. Where a band edge is made of d levels whose shell isn't full, DD-RSH-CAM's gap can be far too wide: by 1 to 3 eV in the monoxides from MnO to NiO (Liu et al., 2020, J. Phys.: Condens. Matter 32, 015502). In our tests it is 0.7 eV too wide in TiO₂, whose shell is empty, and in LiCoO₂, whose cobalt has no moment, it is 6.5 eV where HSE06 gives 4.2.", "The study in r²SCAN has these doubts. At a charge of +5, but for the move of the valence-band top to HSE06's, holes are bound hardly more deeply than in the perfect crystal, if at all, and may lie on the host. So that charge isn't counted. At a charge of +4, but for the move of the valence-band top to HSE06's, holes are bound hardly more deeply than in the perfect crystal, if at all, and may lie on the host. So that charge isn't counted. Whether a charge more positive than +2 is stable isn't known, since that turns on an energy that this method can't give. Whether a charge more negative than 0 is stable isn't known, since that turns on an energy that this method can't give. The hybrid ran only on its structures, so a level beside a charge of +5 and +4 isn't settled here either.", "As the Fermi level rises through the gap, the defect's charge seems to go from +5 to +3, then +2, then +1, then −1. (+5/+3) isn't settled, and came out 0.54 eV above the valence-band top and 3.10 eV below the conduction-band bottom. It takes more than one electron at once (negative U), and there the charge +4 lies 0.11 eV higher. (+3/+2) isn't settled, and came out 0.74 eV above the valence-band top and 2.91 eV below the conduction-band bottom. (+2/+1) isn't settled, and came out 1.43 eV above the valence-band top and 2.21 eV below the conduction-band bottom. (+1/−1) isn't settled: at a charge of 0, a further electron may well be held like the one before it, but this method can't show by how much. Whatever that state's energy, the charges +1 and −1 cross 3.02 eV above the valence-band top and 0.62 eV below the conduction-band bottom, so the donor level is at least that deep. The charge of −1 may not be stable at all, since the state at a charge of 0 may lie lower.", "Counting from the valence-band top, the study from r²SCAN's energies, in HSE06's gap of 3.0 eV, has (+5/+4) at 0.22 eV; (+4/+2) at 0.30 eV; (+2/+1) at 1.28 eV; (+1/−1) unsettled at 2.70 eV. That puts (+5/+4) 2.76 eV, (+4/+2) 2.68 eV and (+2/+1) 1.70 eV below HSE06's conduction-band bottom. Not all of that study's levels are settled.", "At a charge of +3, with one unpaired electron and 77% of the atoms' spin on two Mo, it has 6 O at 1.95 to 2.20 Å. At a charge of +5, with one unpaired electron and 69% of the atoms' spin on one Mo, it has 6 O at 1.92 to 2.22 Å. At a charge of +2, it has 6 O at 1.99 to 2.22 Å, and one Mg atom has moved 1.5 Å away from it. At a charge of +1, with one unpaired electron and 43% of the atoms' spin on one Mo, it has 6 O at 2.00 to 2.22 Å, and one Mg atom has moved 1.6 Å away from it. At a charge of −1, with one unpaired electron and 70% of the atoms' spin on four Mo, it has 6 O at 2.08 to 2.23 Å and 1 Mg at 2.43 Å.", "At a charge of +4, DD-RSH-CAM leaves a force of 1.2 eV/Å, net of any in the perfect cell, on an atom of a localised state that misses being stable by 0.11 eV, so that state might gain up to some tenths of an eV by relaxing.", "Where Mo has a partly filled d or f shell, its levels are less sure, since its structures and spins are r²SCAN's, and a hybrid too can misplace such a shell. At a charge of −1 the host's own atoms have taken moments in the hybrid, which the runs without spin lack. That can make it far too stable, so these levels and energies can't be trusted. At a charge of +5 the correction for the cell's size is 4.5 eV. It takes the charge as a point, and hasn't been tested here at so high a charge, so what rests on that state is less sure than usual.", "These further numbers aren't settled. By DD-RSH-CAM's own states, at +5, +4, +3, +2, +1, 0, −1 and −2, (+1/0) lies 0.07 eV inside the conduction band."]}, "run_times": {"this_property": ["Our DFT code, r²SCAN DFPT permittivity and Born charges with their ground state (26 atoms, 75 k-points, further k-points of its own for the field's response): 23 s on 16 vCPUs (AMD EPYC).", "Our DFT code, RPA@r²SCAN dielectric matrix at one q-point with its ground state (26 atoms, 4 k-points, 1,187 empty bands, 150 eV screening cutoff): 29 s on 16 vCPUs (AMD EPYC).", "Our DFT code, DD-RSH-CAM single point (26 atoms, 48 k-points): 53 s on 16 vCPUs (AMD EPYC).", "Our DFT code, DD-RSH-CAM's screened stand-in single point with band energies (26 atoms, 48 k-points, bands at 1 k-point): 74 s on 16 vCPUs (AMD EPYC).", "Our DFT code, r²SCAN single point (26 atoms, 48 k-points): 14 s on 4 vCPUs (Intel Xeon).", "Our DFT code, HSE06 single point with band energies (26 atoms, 48 k-points, bands at 1 k-point): 59 s on 16 vCPUs (AMD EPYC).", "Our DFT code, r²SCAN single point with band energies (26 atoms, 75 k-points, bands at 4 k-points): 21 s on 4 vCPUs (Intel Xeon).", "Our DFT code, r²SCAN DFPT Γ-point phonons, permittivity and Born charges with their ground state (26 atoms, 75 k-points, further k-points of its own for the field's response): 3.0 min on 16 vCPUs (Intel Xeon).", "pydefect, finite-size charge corrections, 33 runs: 2 to 4 s each on 4 vCPUs, summing to 88 s.", "Its runs, timed or not, include those on the perfect crystal, and the semilocal search for the defect's structures."]}}